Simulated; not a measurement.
{"film": "Ir", "face": "Ir(111)", "precursor": "Ir(acac)3", "co_reactants": ["SiH4"], "abbreviations": {"Hacac": "acetylacetone (enol), C5H8O2", "acac": "acetylacetonate, C5H7O2"}, "about": "A calculated cycle of thermal atomic layer deposition (ALD), in growth on one face of the film itself, so it says nothing of nucleation on another material. Its values are calculated, and use a measurement only where they say so. The precursor and the process may never have been tried, and volatility wasn't calculated. * marks an adsorbed species, (g) a gas and (s) a solid. Formulas show which atoms are joined, and no multiple bonds.", "caveat": "In rev-vdW-DF2's tests of this slab with Cl, CO and an adatom, a finer k-mesh than the energies' moved an energy of adsorption by up to 0.02 eV (1.0%), a wider cell (where the site was the same) by 0.05 eV (2.3%), and more held layers by 0.06 eV (2.9%), where the percentages are of those energies' mean size.", "series": ["Thermal ALD on Ir(111) with SiH4, in which the metal's precursor changes", "Thermal ALD on Ir(111) from Ir(acac)3, in which the co-reactant changes", "Thermal ALD from Ir(acac)3 and SiH4, in which the film or its face changes"], "conditions": "Ir(acac)3 at 10 Pa for 2 s, then SiH4 at 100 Pa for 10 s, each followed by 5 s in vacuum.", "method": {"slab": "The slab was cut from the crystal at rev-vdW-DF2's lattice (a = 3.859 Å), and is 11.1 Å thick, with its lowest 67% of atoms held.", "dft": "Plane-wave PAW DFT in our DFT code. Each adsorbed fragment and each step was calculated alone on a slab about 11 to 14 Å wide. Learned potentials proposed poses and paths, and rev-vdW-DF2 gave the structures and the adsorbates' harmonic vibrations. r²SCAN+rVV10, optB88-vdW and RPBE are single points on those. optB88-vdW is close kin to rev-vdW-DF2, so their agreement shows little. RPBE has no dispersion, and can leave a molecule unbound on those structures, which acts as a false barrier to its landing, so its kinetics means little for bulky precursors.", "network": "The steps were listed by rule: the loss of each ligand, the scissions of small fragments, chosen transfers of H and of ligands, and the ways to volatile products. A step outside that list may be faster. A metal complex or silane that any of our cycles doses is taken only in the pose in which it lands, even where a step makes it on the face. Some have a form that is lower by 0.2 to about 2 eV, so such a step can be far too slow. A larger ligand breaks down only by the one or two routes that a rough search with the learned potential PET-MAD found easiest, and takes H in one order. That choice matters: for one Ru precursor, adding other cycles' carbon fragments cut the growth 7 to 600 times, and the precursor's own deposition thousands of times.", "rates": "Harmonic transition-state theory, on the adsorbates' own modes less a saddle's lowest, with those under 50 cm⁻¹ raised to that, and ideal gases with their full entropy. There's no tunnelling, and equivalent paths count once. Diffusion and a molecule's landing in its adsorbed state are assumed to have no barrier. An atom joins or leaves a solid, with no barrier, as a bare adatom. On a flat face a lone one usually lies well above the solid, so the last ligand may leave more easily at a real step or island. A metal atom can also do so with one of the face's O, as at a kink, and in a further run with one halogen. Either can give etching, which may or may not be real. Where DFT's layers of a compound film's own elements, or of Al or Zn, gather into islands, atoms also pass straight between those and the solids, which can speed etching as well as growth, though a step's values are a lone adatom's. Other atoms first have to leave theirs.", "simulation": "Our own mean-field rate equations, with 15 sites a nm² and nothing fitted to measurements, ran from the clean face for up to 100 cycles. Residues can go on building up for thousands, so even a growth that isn't marked as still changing may later fall, or stop. By-products never return, one with a metal, Si or B but no C or H leaves no faster than its vapour pressure in that functional allows (where it isn't also a reactant, and the calculated solids and 100 Pa of O2 can make it up; RPBE's is often many powers of ten above the others', and can give false etching), and the face keeps its structure. In a cycle, residues stay on top and block the face, and a solid that their chemical potentials favour is only noted. The precursor was also run by itself, on the steps that all its cycles on this face share, and once more with its metal's carbides, nitrides, oxides and phosphides free to grow and one atomic layer of the film within reach. Any carbon of its own can also become graphite, with no barrier, in a third such run, and in no other. In those three its own O, and its N except on a nitride, are crowded as its other fragments are. No other solid has a surface of its own, so the model can miss the growth of an oxide that ends a real window. The cycles ended sooner only where they repeated exactly, or were very slow to integrate. Any others are marked as still changing if their deposit varied by over 5% plus 0.005 atoms a nm² in the last 30, unless they swing. A swing's mean can depend on the time steps. Si or B that nothing takes up stays adsorbed, so its dose limits itself by assumption. Bare foreign adatoms that are under 1e-20 a site name no solid, unless the face also holds islands of them, or bare carbon chains.", "crowding": "A fragment's binding weakens as in DFT's layers of it, or of one with the same two or more atoms other than H, and steeply beyond the densest, which a small cell can make too sharp for a large ligand. Any other, and NH3, is raised by the layer's spreading pressure times its van der Waals footprint, and if it's volatile by at most its binding. Any attraction in DFT's layers is left out, unless single atoms gather into islands. A gas with a calculated vapour pressure counts as volatile above 1e-4 Pa, a sharp switch that can itself start or stop the growth. Only this cycle's own layers lend their curves, so another cycle on this face may crowd the same fragment differently. A molecule that may lie on top of the layer takes almost no room, so one that evaporates slowly can pile up past a layer. A metal complex's saddle is raised as its reactants are, and any other by the mean of its two sides. There are no hydrogen bonds between unlike species, so NH3 and H2O are hindered too much. In 5678 of our rev-vdW-DF2 calculations of a fragment or a saddle in a layer of another, made after this rule was chosen, the mean rise was 0.52 eV, and 0.80 eV by this rule, whose mean error was 0.50 eV (77% of the rises' mean size). 40% of those layers were of O, CO, Cl or F, and 75% on pure metals. A full layer can jam, since a step's products need their whole size in it, which can give a false lack of growth. Growth can be very sensitive to those sizes: making one residue 7% smaller cut one cycle's a hundredfold, and giving fragments that differ only in H their own sizes, in place of one, moved some onsets by over 200 K, in several functionals alike. The model also assumes that H crowds only H, that bare metal atoms crowd only each other, that a co-reactant's own O, N, halogen, Si, B, Al or Zn species crowd only each other (but for O beside a halide or oxide precursor), and that all the rest crowd each other. In DFT's layers those groups do crowd each other. The assumption stands in for a real layer's defects and for reactions on top of it, so the groups' amounts can add up to more than a real face holds. One further run has a single group. Where a layer was calculated in two cells, and its lone fragment binds more strongly in the wider one than in the narrower, that gain is left out, as is any smaller repulsion."}, "checks_against_measurements": ["This model missed our pass mark against published processes (70% of each outcome right, and temperatures within 50 K, better than guessing their median and 75% in order). So did an earlier version, whose cases guided its changes. It ran at its own doses, on flat faces, and is fitted to no case, but wasn't built blind to any. Growth counted, self-limited or not, at any temperature that the paper tried, unless one foreign solid stayed favoured. The figures are rev-vdW-DF2's. Its new cases are too few for a pass. Of 6 processes that grew the metal, it grew it in 3, but all of those are just old cases with one more dose. In 6 that grew an oxide or a nitride, it grew no metal, but nothing else either. For 7 precursors, its temperatures of decomposition were a mean 219 K from the published ones (42% of the absolute temperature; +162 K with its sign), or 120 K (23%; +40 K) if their carbon can become graphite, against 85 K for guessing their median. Many of the published ones are only upper bounds, and one is disputed. On the old cases, which are no test of the changes, it grew the metal in 19 of the 24 that did (RPBE in 4, and rev-vdW-DF2 in 2 if every adsorbate crowds every other), and wrongly in 3 of the 11 that didn't. It was off by 78 K (16%; +58 K) in 18 lowest reported temperatures of growth, against 47 K for guessing, and by 267 K (50%; +255 K) in 8 of decomposition, or 126 K (24%; +37 K) with graphite, against 86 K. Temperatures outside 50 to 650 °C count as those ends, and without graphite 9 of the 15 precursors didn't decompose below 650 °C. Most of the processes that grew the metal burn the ligands of Ru, Rh or Ir, and none confirms the model's growth from a chloride, or of a silicide or an aluminide.", "Against the tabulated enthalpies of 26 whole reactions of 12 precursors (halides, carbonyls and RuO₄), for each molecule of precursor, the mean absolute error was 1.57 eV (47% of the mean size) in rev-vdW-DF2, 1.59 (47%) in r²SCAN+rVV10, 1.94 (57%) in optB88-vdW and 1.76 (52%) in RPBE. Every one was too far uphill in every method, so the methods' spread doesn't show this error. VASP repeated three of them in all but RPBE, and was a further 0.05 to 0.36 eV uphill (2% to 13% of the error). In rev-vdW-DF2, 93 differences between them of over 0.3 eV (5.1 on average) were 15% off, and 95% had the right sign. So rev-vdW-DF2 missed our pass mark (0.5 eV and 15%). For 3 that burn two precursors' ligands, the mean absolute error was 5.53 eV (8.9% of the mean size) in rev-vdW-DF2, 4.46 (7.1%) in r²SCAN+rVV10, 5.67 (9.1%) in optB88-vdW and 4.88 (7.8%) in RPBE. So rev-vdW-DF2 missed our pass mark (the same).", "Against 15 barriers of small molecules on Ru, Rh, Ir and NiAl, derived from measurements (three are those of functionals that match molecular beams, one of them RPBE), the mean absolute error was 0.41 eV (46% of the mean size) in rev-vdW-DF2, 0.50 (55%) in r²SCAN+rVV10, 0.35 (39%) in optB88-vdW and 0.16 (18%) in RPBE. On average rev-vdW-DF2 put the 7 from the gas 0.56 eV (77%) too low, the 5 splittings on the surface 0.29 eV (31%) too low and the 3 recombinations 0.28 eV (22%) too high. In rev-vdW-DF2, 29 differences between them of over 0.2 eV (0.87 on average) were 58% off, and 86% had the right sign. So rev-vdW-DF2 missed our pass mark (0.2 eV and 25%, with differences under 50% off and 85% right in sign). RPBE met it. Trends between faces are barely tested. No measured case had a halogen, a precursor or a large ligand, or was on Mo or a silicide.", "Against 9 binding energies of H, O and small molecules on Ru, Rh and Ir, derived from measurements, the mean absolute error was 0.33 eV (29% of the mean size) in rev-vdW-DF2, 0.49 (43%) in r²SCAN+rVV10, 0.33 (29%) in optB88-vdW and 0.29 (25%) in RPBE. In rev-vdW-DF2, all of them were too strong. RPBE's error is mostly that of NH₃ and two alkanes, which it binds too weakly or not at all. In rev-vdW-DF2, 7 differences between them of over 0.2 eV (0.61 on average) were 25% off, and 100% had the right sign. So rev-vdW-DF2 missed our pass mark (0.2 eV and 25%, with differences under 50% off and 85% right in sign). Trends between faces are barely tested. No measured case had a halogen, a precursor or a large ligand, or was on Mo or a compound."], "this_network": {"fragments": 59, "steps": {"with a saddle": 79, "with no saddle on their lowest proposed path": 4, "with an estimated top": 5, "dropped, since a fragment of theirs falls apart by itself": 1}, "layers": 13}, "how_steps_are_given": "Each functional's list is the reaction energy and the barrier (electronic, in eV), and log10 of the rate constant per second at 200, 300 and 400 °C. All are for the bare face, and count from reactants that lie apart, so crowding changes them. A rate is the constant times each reactant's coverage, and a landing's is for one site at its dose's pressure. The bonds and the prefactor are rev-vdW-DF2's, and the prefactor goes with the electronic barrier at 300 °C. The lists of fastest steps rank only scissions, chosen transfers and desorption, and not additions or most other reverse steps, which may be faster.", "cycle": {"simulation": "rev-vdW-DF2's at 400 °C", "outcome": "no growth of Ir, with solid Si favoured", "route": "A closed route for one unit of film, which doesn't run at any useful rate. It's pieced together from the commonest steps in any of that simulation's cycles, with a preference for taking up a co-reactant and for ordinary by-products.", "net": {"reaction": "Ir(acac)3(g) + 3/2 SiH4(g) → Ir(s) + 3/2 SiH3OC(CH3)(CHC(CH3)(O))(g) + 3/2 Hacac(g)", "electronic energy, and free energy at 200, 300 and 400 °C with each gas at 1 bar, in eV": {"rev-vdW-DF2": [-1.61, -2.31, -2.47, -2.62], "r²SCAN+rVV10": [-1.54, -2.24, -2.4, -2.55], "optB88-vdW": [-1.34, -2.04, -2.2, -2.35], "RPBE": [-1.73, -2.43, -2.59, -2.75]}, "agreement": "The functionals agree on the sign at 300 °C, where they differ by up to 0.39 eV, or 16% of its mean size.", "by_other_methods": {"about": "Enthalpy at 298 K, partly from measurement. The gases and the solid's free atoms are in each method, in Gaussians, with rev-vdW-DF2's vibrations. The atoms condense by their elements' measured enthalpies of sublimation (CRC Handbook, 2000), and a compound forms from its elements in rev-vdW-DF2. It has no spin–orbit coupling, whose lowering of a heavy atom would put deposition further downhill. No rate or simulation uses it. Against the tabulated enthalpies of 12 reductions of gaseous halides and oxides by H₂, the mean absolute error was 0.46 eV (20% of the mean size) in ωB97M-V, 0.55 (23%) in ωB97M(2) and 0.35 (15%) in CCSD(T). So ωB97M-V missed our pass mark (0.5 eV and 15%). On the 26 reactions by which the slabs' methods were checked, the mean absolute error was 0.72 eV (21% of the mean size) in ωB97M-V, 0.85 (25%) in ωB97M(2) and 0.32 (9.4%) in CCSD(T). On the 3 that burn ligands, the mean absolute error was 1.68 eV (2.7% of the mean size) in ωB97M-V, 1.68 (2.7%) in ωB97M(2) and 0.32 (2.1%) in CCSD(T) (on the 1 that gave a value). No scored case had Rh or Ir.", "enthalpy_at_25_°C_eV": {"ωB97M-V": -1.5, "ωB97M(2)": -0.77}}}, "doses": [{"dose": "Ir(acac)3", "sum": "Ir(acac)3(g) + 6 CH* + 3/2 Si* → Ir(s) + 3/2 SiH3OC(CH3)(CHC(CH3)(O))(g) + 3/2 Hacac(g) + 6 C*", "steps": [{"step": "Ir(acac)3(g) → Ir(acac)3*", "rev-vdW-DF2": [-2.22, 0.0, 3.6, 3.5, 3.5], "r²SCAN+rVV10": [-3.06, 0.0, 3.6, 3.5, 3.5], "optB88-vdW": [-2.22, 0.0, 3.6, 3.5, 3.5], "RPBE": [1.53, 1.53, -22.2, -19.4, -17.3]}, {"step": "Ir(acac)3* → Ir(CH3C(O)CC(CH3)O)(acac)2* + H*", "rev-vdW-DF2": [-0.91, 0.5, 9.5, 10.2, 10.7], "r²SCAN+rVV10": [-1.14, 0.5, 9.6, 10.3, 10.8], "optB88-vdW": [-0.9, 0.57, 8.8, 9.6, 10.2], "RPBE": [0.07, 0.55, 9.0, 9.8, 10.4], "bonds_at_the_saddle": "C–H 1.54 Å", "log10_prefactor": 14.6}, {"step": "Ir(CH3C(O)CC(CH3)O)(acac)2* → Ir(acac)2* + CH3C(O)CC(CH3)O*", "rev-vdW-DF2": [-0.49, 0.66, 6.4, 7.6, 8.5], "r²SCAN+rVV10": [-0.49, 0.75, 5.4, 6.8, 7.8], "optB88-vdW": [-0.45, 0.67, 6.3, 7.6, 8.4], "RPBE": [-1.0, 0.49, 8.2, 9.1, 9.8], "bonds_at_the_saddle": "Ir–O 3.27 Å", "log10_prefactor": 13.4}, {"step": "CH* → C* + H*", "times": "6", "rev-vdW-DF2": [0.47, 1.1, 2.6, 4.5, 5.8], "r²SCAN+rVV10": [0.37, 1.05, 3.2, 4.9, 6.2], "optB88-vdW": [0.5, 1.17, 1.9, 3.9, 5.3], "RPBE": [0.54, 1.17, 1.9, 3.9, 5.3], "bonds_at_the_saddle": "C–H 1.53 Å", "log10_prefactor": 14.2}, {"step": "Ir(acac)2* + H* → Ir(acac)* + Hacac*", "note": "Its top is the highest of several saddles.", "rev-vdW-DF2": [-0.06, 0.94, 2.4, 4.2, 5.5], "r²SCAN+rVV10": [-0.02, 1.1, 0.8, 2.9, 4.4], "optB88-vdW": [0.15, 1.07, 1.1, 3.2, 4.6], "RPBE": [-0.24, 0.92, 2.7, 4.4, 5.7], "bonds_at_the_saddle": "Ir–O 2.69 Å, O–H 1.00 Å", "log10_prefactor": 12.5}, {"step": "Ir(acac)* → Ir* + acac*", "times": "1/2", "rev-vdW-DF2": [0.53, 1.24, 0.5, 2.8, 4.5], "r²SCAN+rVV10": [0.57, 1.3, -0.1, 2.3, 4.0], "optB88-vdW": [0.53, 1.15, 1.6, 3.7, 5.2], "RPBE": [0.72, 1.36, -0.7, 1.8, 3.6], "bonds_at_the_saddle": "Ir–O 2.53 Å", "log10_prefactor": 13.8}, {"step": "Ir(acac)* + H* → Ir* + Hacac*", "times": "1/2", "note": "Its top isn't a converged saddle, but is held where a learned potential's was.", "rev-vdW-DF2": [0.63, 1.62, -2.7, 0.3, 2.3], "r²SCAN+rVV10": [0.69, 1.82, -4.7, -1.5, 0.8], "optB88-vdW": [0.65, 1.55, -1.9, 0.8, 2.8], "RPBE": [0.87, 1.54, -1.8, 1.0, 3.0], "log10_prefactor": 14.5}, {"step": "Hacac* → Hacac(g)", "times": "3/2", "rev-vdW-DF2": [1.5, 1.5, 3.9, 6.5, 8.3], "r²SCAN+rVV10": [1.98, 1.98, -1.3, 2.2, 4.7], "optB88-vdW": [1.48, 1.48, 4.1, 6.7, 8.5], "RPBE": [-0.29, 0.0, 13.0, 13.1, 13.1], "log10_prefactor": 19.7}, {"step": "CH3C(O)CC(CH3)O* + H* → acac*", "rev-vdW-DF2": [0.39, 0.88, 3.5, 5.1, 6.2], "r²SCAN+rVV10": [0.48, 1.0, 2.2, 4.0, 5.3], "optB88-vdW": [0.36, 0.88, 3.6, 5.1, 6.2], "RPBE": [0.46, 0.79, 4.5, 5.9, 6.9], "bonds_at_the_saddle": "C–H 1.48 Å", "log10_prefactor": 12.8}, {"step": "Si* + H* → SiH*", "times": "3/2", "rev-vdW-DF2": [0.0, 0.69, 5.7, 7.0, 7.8], "r²SCAN+rVV10": [-0.02, 0.72, 5.4, 6.7, 7.6], "optB88-vdW": [-0.03, 0.68, 5.8, 7.0, 7.9], "RPBE": [-0.11, 0.64, 6.3, 7.4, 8.2], "bonds_at_the_saddle": "Si–H 1.54 Å", "log10_prefactor": 13.0}, {"step": "acac* + SiH* → SiHOC(CH3)(CHC(CH3)(O))*", "times": "3/2", "rev-vdW-DF2": [-0.27, 0.36, 8.8, 9.4, 9.9], "r²SCAN+rVV10": [-0.24, 0.44, 7.9, 8.7, 9.3], "optB88-vdW": [-0.33, 0.35, 8.9, 9.5, 10.0], "RPBE": [-0.17, 0.45, 7.8, 8.6, 9.2], "bonds_at_the_saddle": "O–Si 2.42 Å", "log10_prefactor": 12.6}, {"step": "SiHOC(CH3)(CHC(CH3)(O))* + 2 H* → SiH3OC(CH3)(CHC(CH3)(O))*, with no saddle by assumption", "times": "3/2", "note": "Many starts of SiH3OC(CH3)(CHC(CH3)(O))* fell apart as they relaxed on the learned potential PET-MAD, so the simulation lets it split and rejoin with no saddle, beside any path that has one. DFT didn't test that.", "reaction_energy_eV": {"rev-vdW-DF2": 2.8, "r²SCAN+rVV10": 3.09, "optB88-vdW": 2.59, "RPBE": 2.61}}, {"step": "SiH3OC(CH3)(CHC(CH3)(O))* → SiH3OC(CH3)(CHC(CH3)(O))(g)", "times": "3/2", "rev-vdW-DF2": [1.55, 1.55, 2.6, 5.4, 7.3], "r²SCAN+rVV10": [2.02, 2.02, -2.4, 1.2, 3.8], "optB88-vdW": [1.56, 1.56, 2.5, 5.3, 7.2], "RPBE": [-0.44, 0.0, 13.0, 13.1, 13.1], "log10_prefactor": 19.0}, {"step": "Ir* → Ir(s)", "reaction_energy_eV": {"rev-vdW-DF2": -1.83, "r²SCAN+rVV10": -1.93, "optB88-vdW": -1.73, "RPBE": -1.72}}]}, {"dose": "SiH4", "sum": "3/2 SiH4(g) + 6 C* → 6 CH* + 3/2 Si*", "steps": [{"step": "SiH4(g) → SiH* + 3 H*", "times": "3/2", "note": "No minimum was found for SiH4*, whose pieces stand for it.", "rev-vdW-DF2": [-3.61, 0.0, 5.2, 5.1, 5.1], "r²SCAN+rVV10": [-4.21, 0.0, 5.2, 5.1, 5.1], "optB88-vdW": [-3.39, 0.0, 5.2, 5.1, 5.1], "RPBE": [-2.81, 0.0, 5.2, 5.1, 5.1]}, {"step": "SiH* → Si* + H*", "times": "3/2", "rev-vdW-DF2": [0.0, 0.69, 6.1, 7.3, 8.2], "r²SCAN+rVV10": [0.02, 0.75, 5.5, 6.8, 7.8], "optB88-vdW": [0.03, 0.71, 5.9, 7.1, 8.0], "RPBE": [0.11, 0.75, 5.4, 6.8, 7.7], "bonds_at_the_saddle": "Si–H 1.54 Å", "log10_prefactor": 13.4}, {"step": "C* + H* → CH*", "times": "6", "rev-vdW-DF2": [-0.47, 0.63, 6.5, 7.6, 8.4], "r²SCAN+rVV10": [-0.37, 0.68, 6.0, 7.2, 8.1], "optB88-vdW": [-0.5, 0.66, 6.2, 7.3, 8.2], "RPBE": [-0.54, 0.62, 6.6, 7.7, 8.5], "bonds_at_the_saddle": "C–H 1.53 Å", "log10_prefactor": 13.2}]}]}, "competing_reactions": {"fastest_steps_of_each_reactant_and_ligand": {"Ir(acac)3*": [{"step": "Ir(acac)3* → Ir(CH3C(O)CC(CH3)O)(acac)2* + H*", "values": "as above"}, {"step": "Ir(acac)3* → Ir(acac)3(g)", "rev-vdW-DF2": [2.22, 2.22, -1.2, 3.0, 5.9], "r²SCAN+rVV10": [3.06, 3.06, -10.1, -4.4, -0.3], "optB88-vdW": [2.22, 2.22, -1.2, 3.0, 5.9], "RPBE": [-1.53, 0.0, 13.0, 13.1, 13.1], "log10_prefactor": 22.5}, {"step": "Ir(acac)3* + H* → Ir(acac)2* + Hacac*", "note": "Its top isn't a converged saddle, but is held where a learned potential's was.", "rev-vdW-DF2": [-0.9, -0.5, 2.1, 3.9], "r²SCAN+rVV10": [-1.02, -0.5, 2.0, 3.8], "optB88-vdW": [-0.87, 1.56, -1.8, 1.0, 2.9], "RPBE": [-0.32, 2.11, -7.6, -3.8, -1.2], "log10_prefactor": 14.7}], "acac*": [{"step": "acac* → CH3C(O)CC(CH3)O* + H*", "rev-vdW-DF2": [-0.39, 0.5, 9.4, 10.2, 10.7], "r²SCAN+rVV10": [-0.48, 0.52, 9.2, 10.0, 10.5], "optB88-vdW": [-0.36, 0.51, 9.2, 10.0, 10.6], "RPBE": [-0.46, 0.32, 11.2, 11.7, 12.0], "bonds_at_the_saddle": "C–H 1.48 Å", "log10_prefactor": 14.5}, {"step": "acac* → CH3C(CH)O* + CH3CO*", "rev-vdW-DF2": [-0.71, 0.39, 9.1, 9.8, 10.3], "r²SCAN+rVV10": [-0.8, 0.41, 9.0, 9.7, 10.2], "optB88-vdW": [-0.7, 0.37, 9.3, 10.0, 10.4], "RPBE": [-0.94, 0.36, 9.5, 10.1, 10.6], "bonds_at_the_saddle": "C–C 2.10 Å", "log10_prefactor": 13.2}]}, "the_precursor_alone": {"about": "One dose and purge of the precursor on the clean face at 400 °C, in rev-vdW-DF2's simulation.", "gases_given_off_less_taken_up_per_nm2": {"H2(g)": 4.9, "CO(g)": 2.9, "Ir(acac)3(g)": -0.48}, "left_on_each_nm2": {"C*": 4.0, "CH*": 0.16}, "one_of_its_routes": "Ir(acac)3(g) → Ir(s) + 6 CO(g) + 21/2 H2(g) + 9 C*", "steps": [{"step": "Ir(acac)3(g) → Ir(acac)3*", "values": "as above"}, {"step": "Ir(acac)3* → Ir(CH3C(O)CC(CH3)O)(acac)2* + H*", "values": "as above"}, {"step": "Ir(CH3C(O)CC(CH3)O)(acac)2* → Ir(acac)2* + CH3C(O)CC(CH3)O*", "values": "as above"}, {"step": "Ir(acac)2* → Ir(CH3C(O)CC(CH3)O)(acac)* + H*", "rev-vdW-DF2": [-0.8, 0.57, 8.1, 8.8, 9.3], "r²SCAN+rVV10": [-0.83, 0.56, 8.3, 8.9, 9.4], "optB88-vdW": [-0.54, 0.87, 5.0, 6.2, 7.1], "RPBE": [-0.56, 1.08, 2.8, 4.4, 5.5], "bonds_at_the_saddle": "C–H 1.50 Å", "log10_prefactor": 13.9}, {"step": "Ir(CH3C(O)CC(CH3)O)(acac)* → Ir(acac)* + CH3C(O)CC(CH3)O*", "rev-vdW-DF2": [0.24, 0.96, 4.0, 5.8, 7.1], "r²SCAN+rVV10": [0.2, 0.96, 4.0, 5.8, 7.1], "optB88-vdW": [0.21, 0.89, 4.7, 6.5, 7.6], "RPBE": [-0.28, 0.7, 6.8, 8.2, 9.1], "bonds_at_the_saddle": "Ir–O 2.69 Å", "log10_prefactor": 14.3}, {"step": "Ir(acac)* → Ir(CH3C(O)CC(CH3)O)* + H*", "rev-vdW-DF2": [-0.18, 0.9, 5.1, 6.5, 7.6], "r²SCAN+rVV10": [-0.25, 0.91, 4.9, 6.4, 7.5], "optB88-vdW": [-0.1, 0.95, 4.4, 6.0, 7.2], "RPBE": [0.08, 1.09, 3.0, 4.9, 6.1], "bonds_at_the_saddle": "C–H 1.50 Å", "log10_prefactor": 14.4}, {"step": "Ir(CH3C(O)CC(CH3)O)* → Ir* + CH3C(O)CC(CH3)O*", "rev-vdW-DF2": [0.32, 0.93, 3.7, 5.5, 6.7], "r²SCAN+rVV10": [0.33, 0.97, 3.3, 5.1, 6.4], "optB88-vdW": [0.27, 0.83, 4.8, 6.3, 7.4], "RPBE": [0.18, 0.78, 5.3, 6.7, 7.8], "bonds_at_the_saddle": "Ir–O 2.68 Å", "log10_prefactor": 13.6}, {"step": "CH3C(O)CC(CH3)O* → CH3C(C)O* + CH3CO*", "times": "3", "rev-vdW-DF2": [-0.19, 0.73, 5.0, 6.3, 7.1], "r²SCAN+rVV10": [-0.17, 0.74, 4.9, 6.2, 7.1], "optB88-vdW": [-0.17, 0.83, 4.0, 5.4, 6.4], "RPBE": [-0.48, 0.88, 3.5, 5.0, 6.0], "bonds_at_the_saddle": "C–C 1.90 Å", "log10_prefactor": 12.7}, {"step": "CH3C(C)O* → CH3CO* + C*", "times": "3", "rev-vdW-DF2": [-0.16, 0.63, 5.1, 6.3, 7.0], "r²SCAN+rVV10": [-0.36, 0.52, 6.3, 7.2, 7.8], "optB88-vdW": [-0.11, 0.71, 4.3, 5.6, 6.5], "RPBE": [0.12, 0.95, 1.7, 3.4, 4.6], "bonds_at_the_saddle": "C–C 1.96 Å", "log10_prefactor": 11.8}, {"step": "CH3CO* → CH2CO* + H*", "times": "6", "rev-vdW-DF2": [0.23, 0.95, 3.2, 4.7, 5.8], "r²SCAN+rVV10": [0.11, 0.88, 3.9, 5.4, 6.4], "optB88-vdW": [0.33, 1.08, 1.8, 3.5, 4.8], "RPBE": [0.49, 1.19, 0.6, 2.6, 4.0], "bonds_at_the_saddle": "C–H 1.48 Å", "log10_prefactor": 13.1}, {"step": "CH2CO* → CHCO* + H*", "times": "6", "rev-vdW-DF2": [-0.23, 0.38, 10.8, 11.3, 11.7], "r²SCAN+rVV10": [-0.17, 0.45, 10.1, 10.7, 11.2], "optB88-vdW": [-0.22, 0.42, 10.3, 10.9, 11.4], "RPBE": [-0.35, 0.26, 12.1, 12.4, 12.6], "bonds_at_the_saddle": "C–H 1.43 Å", "log10_prefactor": 14.7}, {"step": "CHCO* → CO* + CH*", "times": "6", "rev-vdW-DF2": [-1.31, 0.41, 9.4, 10.1, 10.6], "r²SCAN+rVV10": [-1.49, 0.37, 9.9, 10.5, 10.9], "optB88-vdW": [-1.3, 0.44, 9.2, 9.9, 10.4], "RPBE": [-1.37, 0.39, 9.6, 10.3, 10.8], "bonds_at_the_saddle": "C–C 1.66 Å", "log10_prefactor": 13.7}, {"step": "CO* → CO(g)", "times": "6", "rev-vdW-DF2": [2.18, 2.18, -6.5, -2.7, 0.0], "r²SCAN+rVV10": [2.43, 2.43, -9.2, -4.8, -1.8], "optB88-vdW": [2.13, 2.13, -6.0, -2.3, 0.4], "RPBE": [1.8, 1.8, -2.5, 0.7, 2.9], "log10_prefactor": 16.5}, {"step": "CH* → C* + H*", "times": "6", "values": "as above"}, {"step": "2 H* → H2*", "times": "21/2", "rev-vdW-DF2": [0.96, 1.01, 4.0, 6.0, 7.3], "r²SCAN+rVV10": [1.18, 1.19, 2.2, 4.4, 6.0], "optB88-vdW": [0.88, 0.95, 4.7, 6.5, 7.8], "RPBE": [0.77, 0.93, 4.9, 6.7, 7.9], "bonds_at_the_saddle": "H–H 0.76 Å", "log10_prefactor": 14.9}, {"step": "H2* → H2(g)", "times": "21/2", "rev-vdW-DF2": [0.05, 0.05, 11.1, 11.0, 11.0], "r²SCAN+rVV10": [0.06, 0.06, 11.0, 10.9, 10.9], "optB88-vdW": [0.06, 0.06, 11.0, 10.9, 10.9], "RPBE": [-0.02, 0.0, 11.8, 11.6, 11.5], "log10_prefactor": 11.4}, {"step": "Ir* → Ir(s)", "values": "as above"}]}, "by_thermodynamics": {"about": "Each reactant's most favourable overall reaction by itself or with the film, whatever its rate, among the calculated solids and this network's gases, by rev-vdW-DF2's free energy at 300 °C.", "Ir(acac)3": {"reaction": "Ir(acac)3(g) → Ir(s) + 27/4 C(s) + 3 CO2(g) + 21/4 CH4(g)", "electronic energy, and free energy at 200, 300 and 400 °C with each gas at 1 bar, in eV": {"rev-vdW-DF2": [-4.68, -9.81, -10.78, -11.72], "r²SCAN+rVV10": [-4.52, -9.65, -10.61, -11.55], "optB88-vdW": [-4.56, -9.69, -10.65, -11.59], "RPBE": [-5.51, -10.64, -11.61, -12.55]}, "agreement": "The functionals agree on the sign at 300 °C, where they differ by up to 1.00 eV, or 9% of its mean size."}, "SiH4": {"reaction": "3 Ir(s) + SiH4(g) → Ir3Si(s) + 2 H2(g)", "electronic energy, and free energy at 200, 300 and 400 °C with each gas at 1 bar, in eV": {"rev-vdW-DF2": [-1.64, -2.15, -2.25, -2.35], "r²SCAN+rVV10": [-1.76, -2.28, -2.37, -2.47], "optB88-vdW": [-1.45, -1.97, -2.06, -2.16], "RPBE": [-1.46, -1.98, -2.08, -2.18]}, "agreement": "The functionals agree on the sign at 300 °C, where they differ by up to 0.31 eV, or 14% of its mean size."}}, "decomposition_in_the_gas": {"method": "Single points in Gaussian bases in our DFT code, on PBE0-D3(BJ) structures, for the single steps that a search with the learned potential OrbMol-v2 found likeliest. Saddles have transition-state theory's rates, and bonds that break without one a ceiling, from rejoining at every collision. The rates are for 10 Pa of the vapour in 100 Pa of N2, and are forward ones alone, so less is lost where the products rejoin. Surfaces, chains and routes of several steps aren't counted, and can be far faster. Against 5 measured rates of silanes' and aluminium alkyls' eliminations at high pressure, the rates were off by a mean factor of 18.1 in ωB97M-V, 19.8 in PBE0-D3(BJ) and 86.0 in r²SCAN-D4. As free-energy barriers, in ωB97M-V, 8 differences between them of over 0.2 eV (0.68 on average) were 29% off, and 100% had the right sign. So ωB97M-V missed our pass mark (tenfold, with differences under 50% off and 85% right in sign). No transition metal's rate was checked, nor the slowing at low pressure. These rates aren't in the simulation.", "Ir(acac)3": {"fastest_at_400_°C": "Ir(acac)3 → Ir(acac)2 + acac", "log10 of a ceiling on the calculated channels' forward rate per second at 200, 300 and 400 °C": {"ωB97M-V": [-12.3, -6.2, -2.0], "PBE0-D3(BJ)": [-11.5, -5.6, -1.4], "r²SCAN-D4": [-12.6, -6.5, -2.2], "ωB97M(2)": [-14.3, -7.9, -3.4]}}, "SiH4": {"fastest_at_400_°C": "SiH4 → SiH2 + H2", "doubts": ["This molecule is one of the check's. At 837 °C and high pressure, ωB97M-V's rate for single molecules is 7.4 times too slow."], "log10 of the calculated channels' forward rate per second at 200, 300 and 400 °C": {"ωB97M-V": [-13.9, -9.4, -6.3], "PBE0-D3(BJ)": [-14.8, -10.2, -6.9], "r²SCAN-D4": [-15.2, -10.5, -7.2], "ωB97M(2)": [-14.9, -10.2, -7.0], "CCSD(T)": [-14.4, -9.8, -6.7]}}}}, "simulated_growth": {"about": "Simulated every 25 °C. Growth is the metal's atoms a nm² in the last cycle, and counts from 0.15. It's unlimited, as in chemical vapour deposition, if it's over 30 or if a dose of the precursor by itself still deposits over a quarter as much after 200 to 1,900 s of it, on the shared steps, which lack any traps or routes that this cycle's add. That deposit may then still be changing, by tenfold or more. What one reactant deposits otherwise is named at about that share, and etching is a net loss of the metal. Such rates assume an endless supply of gas. Self-limited growth needn't be saturated, since the cycle may clear the residues that stop a reactant by itself. A window is where growth is self-limited, the metal's share of the deposit is within 9 at.% of the film's, the precursor doesn't go on depositing with its residues, and no foreign solid is named. One is named only if it's favoured at the end of every dose (in unlimited growth, of the precursor's), among the elements and the incomplete set of compounds, nearly all binary, that were calculated. The face also has to hold over one atom a nm² of each of its foreign elements, even if only in whole ligands, so a solid may be favoured within a window too. Of several, the one that gains most for each of its atoms is named, though another may be more stable. All four functionals put every checked deposition from a halide, a carbonyl or RuO4 too far uphill, by about half of its enthalpy's mean size, so a lack of growth, or etching, may be false even where they agree.", "doubt": "The precursor's carbon has no sink in the model's main runs, so any that stays shuts the face, and limits the growth by assumption. A lack of deposition by the precursor alone, or a window's upper end, is therefore no sign that it's stable. In the other limit, if its carbon can also become graphite with no barrier, which may be too easy, the precursor alone first goes on depositing at 225 °C in rev-vdW-DF2. Only bare C atoms and chains become graphite, so any other fragments can jam the face, and delay that by over 100 K.", "rev-vdW-DF2": {"outcomes": {"50 to 650 °C": "no growth of Ir, with solid Si favoured"}, "°C": [100, 150, 200, 250, 300, 350, 400], "Ir in a cycle": [0, 0, 0, 0, 0, 0, 0], "Ir from the precursor alone, with no sink for its carbon": [0, 0, 0, 0, 0, 0, 0], "Ir from the precursor alone, if its residues can form solids, and its carbon graphite, with no barrier": [0, 0, 0.04, 0.46, 3.3, 21, 100], "C left in broken ligands by its first dose": [14, 13, 11, 7.3, 5.6, 4.8, 4.3], "at_400_°C_where_the_cycles_give_no_growth": {"left_on_each_nm2": {"Si*": 17, "C*": 4.3, "C2*": 0.092}, "most_limiting_step": "The face is still slowly filling with C, of which the doses remove less than they bring."}}, "r²SCAN+rVV10": {"outcomes": {"50 to 650 °C": "no growth of Ir, with solid Si favoured"}, "°C": [100, 150, 200, 250, 300, 350, 400], "Ir in a cycle": [0, 0, 0, 0, 0, 0, 0], "Ir from the precursor alone, with no sink for its carbon": [0, 0, 0, 0, 0, 0, 0], "Ir from the precursor alone, if its residues can form solids, and its carbon graphite, with no barrier": [0, 0, 0.011, 0.15, 1.3, 10, 66], "C left in broken ligands by its first dose": [14, 14, 11, 8.3, 7.1, 7.4, 6.6], "at_400_°C_where_the_cycles_give_no_growth": {"left_on_each_nm2": {"Si*": 17, "C*": 4.0, "C2*": 1.2, "CH*": 0.25}, "most_limiting_step": "None was found within a few cycles, but making C2H2* → C2H2(g) ten times faster both ways helps later. Over the last 20 of 200 more cycles the mean growth is 0.00054 with that haste, and 0.00023 without. No other step was followed so long."}}, "optB88-vdW": {"outcomes": {"50 to 650 °C": "no growth of Ir, with solid Si favoured"}, "°C": [100, 150, 200, 250, 300, 350, 400], "Ir in a cycle": [0, 0, 0, 0, 0, 0, 0], "Ir from the precursor alone, with no sink for its carbon": [0, 0, 0, 0, 0, 0, 0], "Ir from the precursor alone, if its residues can form solids, and its carbon graphite, with no barrier": [0, 0, 0.055, 0.58, 4.2, 26, 120], "C left in broken ligands by its first dose": [14, 13, 12, 9.1, 7.1, 5.4, 4.2], "at_400_°C_where_the_cycles_give_no_growth": {"left_on_each_nm2": {"Si*": 17, "C*": 4.1, "C2*": 0.1}, "most_limiting_step": "None was found within a few cycles, but making C2H2* → C2H2(g) ten times faster both ways helps later. Over the last 20 of 200 more cycles the mean growth is 0.00011 with that haste, and 7.1e-05 without. No other step was followed so long."}}, "RPBE": {"outcomes": {"50 to 150 °C": "no growth of Ir, with solid Ir3Si5 favoured", "175 to 650 °C": "no growth of Ir, with solid Si favoured"}, "°C": [100, 150, 200, 250, 300, 350, 400], "Ir in a cycle": [0, 0, 0, 0, 0, 0, 0], "Ir from the precursor alone, with no sink for its carbon": [0, 0, 0, 0, 0, 0, 0], "Ir from the precursor alone, if its residues can form solids, and its carbon graphite, with no barrier": [0, 0, 0, 0, 0, 0, 0], "C left in broken ligands by its first dose": [0, 0, 0, 0, 0, 0, 0], "at_400_°C_where_the_cycles_give_no_growth": {"left_on_each_nm2": {"Si*": 17}}}, "rev-vdW-DF2, if every adsorbate crowds every other": {"50 to 75 °C": "no growth of Ir, with solid IrSi favoured", "100 to 200 °C": "no growth of Ir, with solid C favoured", "225 to 650 °C": "no growth of Ir, with solid IrSi favoured"}}, "one_simulated_cycle": {"about": "Cycle 100 of rev-vdW-DF2's simulation at 400 °C, on each nm². Only the largest amounts are given.", "doses": [{"dose": "Ir(acac)3", "gases_given_off_less_taken_up": {}, "left_after_its_purge": {"Si*": 17, "C*": 4.2, "C2*": 0.091}}, {"dose": "SiH4", "gases_given_off_less_taken_up": {}, "left_after_its_purge": {"Si*": 17, "C*": 4.3, "C2*": 0.092}}]}, "simulated_window_up_to_400_°C": {"rev-vdW-DF2": "none", "r²SCAN+rVV10": "none", "optB88-vdW": "none", "RPBE": "none", "agreement": "No functional has one.", "rev-vdW-DF2, if every adsorbate crowds every other": "none"}}